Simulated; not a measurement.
{"formula": "LaCrSe3", "space_group": "Pnma", "property": "pair of antisites", "of": {"defect": "Cr and La on each other's sites", "charge": 0}, "method": {"name": "r²SCAN supercell, relaxed in a fixed cell", "program": "dft", "known_error": "It wasn't checked against measurement; in our tests larger cells changed it by up to 0.52 eV, and may change it by more where the two atoms aren't neighbours or leave their sites."}, "notes": ["Two nearby atoms of unlike elements, from among Cr and La, were exchanged in an antiferromagnetic supercell of 120 atoms that repeats every 12.0 Å, and all atoms were relaxed in the fixed cell.", "Only the neutral defect was calculated, though in a crystal with a gap a charged one may cost less.", "The remaining notes are on the crystal's structure and ground state.", "r²SCAN can choose the wrong magnetic order, or give one to a crystal that really has none."], "caution": "The crystal's structure or ground state is in some doubt; see the notes after the results.", "structure": {"cell": {"a": 8.256, "b": 3.997, "c": 13.824}, "sites": [["La", "4c", 0.091, 0.25, 0.1717], ["Cr", "4c", 0.3394, 0.25, 0.9482], ["Se", "4c", 0.1931, 0.25, 0.788], ["Se", "4c", 0.3396, 0.25, 0.5054], ["Se", "4c", 0.487, 0.25, 0.1066]], "relaxed_in": "r²SCAN", "starting_structure": "a calculated one from the Materials Project"}, "values": {"energy_to_exchange_two_nearby_atoms_eV": 3.01}, "ground_state": {"method": "r²SCAN", "program": "dft", "energy_above_hull_meV_per_atom": 0, "magnetic_order": "antiferromagnetic"}, "notes_on_the_results": {"notes": ["The cheapest pair is Cr–La (4.35 Å), whose exchange takes 3.01 eV.", "The mean distance to the atoms that were nearest to each site goes from 2.57 to 2.91 Å with La on Cr's site (6 Se, which end at 2.82 to 3.08 Å) and from 3.17 to 3.26 Å with Cr on La's site (9 Se, which end at 2.40 to 4.20 Å). Those atoms are each site's nearest before the swap, and needn't be so afterwards. The distances that shorten by 0.4 Å or more, to under 3.6 Å, are 1 Cr–Se from 3.21 to 2.40 Å, 4 Cr–Se from 3.12 to 2.63 Å, 2 Cr–Cr from 4.40 to 3.53 Å, 2 Se–Se from 4.00 to 3.53 Å and 1 Se–Se from 4.00 to 3.59 Å. In all, 1 Cr and 1 Se move by 0.6 to 1.2 Å.", "The exchanged atoms' moments: Cr +3.1 μB, against −2.9 on its own site. Each is counted in a sphere whose size follows the atom's shortest bond, so part of a change can come from that. It has a net moment of 6.03 μB. The crystal's gap in r²SCAN is 0.34 eV, and the swap leaves 2.0 empty states about 0.1 eV above the valence band.", "A learned potential (PET-OMat) gave DFT its first guesses, and found no other low minimum by pushing the atoms around this pair, leaving aside any in which it goes back. Also relaxed: another Cr–La (4.35 Å), 0.01 eV higher; Cr–La (3.71 Å) from its first guess, 0.26 eV higher; another Cr–La (3.71 Å) from its first guess, 0.29 eV higher; another Cr–La (3.71 Å) from a pushed guess, 0.34 eV higher; Cr–La (3.71 Å) from a pushed guess, 0.35 eV higher.", "The remaining notes are on the crystal's structure and ground state.", "Without a U, the gap in r²SCAN of a compound with moments on an open d shell can be several times too narrow."]}, "run_times": {"this_property": ["The learned potential PET-OMat, relaxations of a supercell with an antisite pair (120 atoms, 4 defect positions): 60 s on 16 vCPUs (Intel Xeon).", "r²SCAN relaxation in a fixed cell, 10 runs (120 atoms, 6 k-points, spin-polarised): from 4.5 min (4 steps) to 9.5 min (7 steps) on 16 vCPUs (AMD EPYC), summing to 67 min.", "r²SCAN single point, 18 runs (spin-polarised): from 26 s (40 atoms, 18 k-points) to 11 min (120 atoms, 16 k-points) on 16 vCPUs (AMD EPYC), summing to 68 min.", "Together these used 36 vCPU-hours.", "Its runs, timed or not, include those on the perfect crystal."]}}